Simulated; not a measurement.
{"formula": "Pu2O3", "space_group": "Ia-3", "property": "orbital make-up of the electronic states", "method": {"name": "r²SCAN+U (U = 1 eV on Pu), with Löwdin's projections of the states", "program": "dft", "known_error": "We haven't tested it with a U on an f shell, and without a U another choice of orbitals often changes a share by 10 to 60% of itself, and typically moves a centre by 0.1 eV, or by 0.3 for an early metal's d and 0.7 for a metal's p."}, "notes": ["The DFT code projects the states on free atoms' orbitals, made orthogonal by Löwdin's method, and our own script averages over energy, so counts and shares are approximate.", "A shell's centre is the mean energy of the middle 80% of its filled states, over all its element's atoms, and its marks are the means around their 10% and 90% points. Its count includes its share of the bonds, so a formally empty shell has one too.", "What a shell has below the lowest energy that is counted, as in the 2s bands of N, O and F, is left out, so its count can be short.", "Energies are from the valence-band top, and states are counted down to −12 eV. A shell may have gaps between its marks, so its centre is a mean and needn't be a level. Weight in a distant band can pull a mark far out, and the centre too.", "The U lowers the filled states of the shell that it acts on and raises the empty ones, so these figures depend on its size.", "In reality the 5f states of Pu are much changed by spin–orbit coupling and by correlation, which are left out, so their figures are only a rough guide.", "The shares of the highest filled and the lowest empty state are means over any states that are degenerate with them. Those within 0.3 eV can differ, since a flatter band nearby can outweigh that state.", "The rest of the states lies in shells that aren't named, such as most elements' outer s, or in no orbital, as between the atoms. Most metals' empty p shells aren't projected on, so their neighbours' counts and shares take in part of that weight.", "The d shell of Pu is wide enough to take in part of the neighbours' states, so its weight in the filled states can be too high.", "The remaining notes are on the crystal's structure and ground state.", "With spin–orbit coupling a gap in r²SCAN+U is usually too narrow, so it needn't be nearer the real one than the gap without.", "r²SCAN+U can choose the wrong magnetic order, or give one to a crystal that really has none."], "caution": "The crystal's structure or ground state is in some doubt; see the notes after the results.", "values": {"filled_shells": {"Pu 6d": {"electrons_per_atom": 1.2, "centre_eV": -4.77, "lower_mark_eV": -5.7, "upper_mark_eV": -2.8}, "Pu 5f": {"electrons_per_atom": 5.2, "centre_eV": -0.96, "lower_mark_eV": -3.0, "upper_mark_eV": -0.2}, "O 2p": {"electrons_per_atom": 4.7, "centre_eV": -4.37, "lower_mark_eV": -5.5, "upper_mark_eV": -3.3}}, "shares_within_0.3_eV_of_the_valence_band_top_percent": {"Pu 5f": 93, "O 2p": 5, "Pu 6d": 1, "the rest": 1}, "shares_within_0.3_eV_of_the_conduction_band_bottom_percent": {"Pu 5f": 59, "Pu 6d": 15, "O 2p": 4, "the rest": 23}, "shares_of_the_highest_filled_state_percent": {"Pu 5f": 84, "O 2p": 14, "the rest": 1}, "shares_of_the_lowest_empty_state_percent": {"Pu 5f": 56, "Pu 6d": 13, "O 2p": 2, "the rest": 29}, "other_spins_edge_below_the_valence_band_top_eV": 3.11, "other_spins_edge_above_the_conduction_band_bottom_eV": 0.24, "top_and_bottom_have_opposite_spins": false}, "structure": {"cell": {"a": 11.058}, "sites": [["Pu", "8a", 0, 0, 0], ["Pu", "24d", 0.2767, 0, 0.25], ["O", "48e", 0.1019, 0.1377, 0.6306]], "relaxed_in": "r²SCAN+U (U = 1 eV on Pu)", "starting_structure": "a calculated one from the Materials Project"}, "ground_state": {"method": "r²SCAN+U", "program": "dft", "energy_above_hull_meV_per_atom": 0, "magnetic_order": "ferromagnetic"}, "notes_on_the_results": {"notes": ["The remaining notes are on the crystal's structure and ground state.", "The ground state's moments on plutonium are the spins alone, without the orbital moments that spin–orbit coupling brings. The real moments on plutonium, and their order, may be quite different, or they may vanish.", "An order of the f orbitals shifts atoms by up to 0.02 Å, which is averaged out in the structure that is given.", "The electrons with a U may settle in several states, and this is the lowest that a search found in this cell.", "The ground state's band edges weren't searched for again with spin–orbit coupling, so its gap with that may be too wide."]}, "run_times": {"this_property": ["r²SCAN+U single point with density of states (40 atoms, 4×4×4 k-mesh, 7×7×7 k-mesh for the density of states, spin-polarised): 11 min on 16 vCPUs (AMD EPYC)."]}}